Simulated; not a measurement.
{"formula": "SrV4O10", "space_group": "P-1", "property": "surface energy and band edges", "of": {"face": "(0 1 0)", "termination": "VO2, with O at 0.33 Å beneath it as cut"}, "method": {"name": "r²SCAN+U (U = 1 eV on V) on a slab", "program": "dft", "known_error": "Magnets with a gap are untested, and on ten faces of other crystals ionisation energies were on average 0.8 eV too low in r²SCAN and 0.4 eV off in HSE06, and up to 1.7 and 1.1 too low. No slab in those tests had a U."}, "notes": ["The slab was started in the crystal's magnetic order, and no other was tried at the face.", "The band edges are the crystal's own, and leave out the face's states in the gap.", "The moments are sizes, for each element's outermost atoms, however deep those lie. Each is within a sphere whose radius is about 0.4 of its atom's shortest bond, so a change in that bond at the face changes the value by that alone.", "The cut breaks 10.9 V–O (1.72 to 1.95 Å) and 7.3 Sr–O (2.57 to 2.61 Å) bonds per nm², for the two new faces together.", "The slab is bare and stoichiometric. A learned potential (PET-OMat) chose its cut and starting positions, from which r²SCAN+U relaxed it, with its middle held. A reconstruction may have been missed.", "The remaining notes are on the crystal's structure and ground state.", "r²SCAN+U can choose the wrong magnetic order, or give one to a crystal that really has none.", "A U can give moments to a compound with one d electron that really has none, as it does the metal SrVO₃, and VO₂, whose ions really pair."], "caution": "Some of these results are doubtful; see the notes after them.", "values": {"surface_energy_J_per_m2": 0.86, "ionisation_energy_eV": 5.81, "electron_affinity_eV": 4.6, "gap_at_face_eV": 0.79, "filled_surface_states_above_valence_top_eV": 0.28, "empty_surface_states_below_conduction_bottom_eV": 0.13, "tensile_surface_stress_averaged_over_directions_N_per_m": 1.5, "outer_atoms_move_out_from_slab_middle_A": {"O": 0.33, "V": -0.14}, "moment_within_spheres_of_topmost_atoms_μB": {"V": 0.7}, "their_moment_within_spheres_in_the_crystal_μB": {"V": 0.14}}, "structure": {"cell": {"a": 6.156, "b": 7.34, "c": 8.948, "alpha": 89.87, "beta": 87.73, "gamma": 72.61}, "sites": [["Sr", "2i", 0.1813, 0.2065, 0.0157], ["V", "2i", 0.1188, 0.9655, 0.661], ["V", "2i", 0.1334, 0.471, 0.6604], ["V", "2i", 0.4579, 0.3808, 0.3394], ["V", "2i", 0.4737, 0.8871, 0.336], ["O", "2i", 0.0751, 0.4939, 0.8424], ["O", "2i", 0.0836, 0.9643, 0.8448], ["O", "2i", 0.1563, 0.9655, 0.397], ["O", "2i", 0.1743, 0.4531, 0.4094], ["O", "2i", 0.198, 0.1935, 0.646], ["O", "2i", 0.2044, 0.7052, 0.6292], ["O", "2i", 0.4344, 0.3631, 0.1625], ["O", "2i", 0.4506, 0.9186, 0.1544], ["O", "2i", 0.4697, 0.8777, 0.6019], ["O", "2i", 0.4703, 0.3875, 0.6326]], "relaxed_in": "r²SCAN+U (U = 1 eV on V)", "starting_structure": "a calculated one from the Materials Project", "slab": {"atoms": 90, "thickness_A": 21.0, "surface_cell": {"a": 6.16, "b": 8.95, "gamma": 92.3}}}, "ground_state": {"method": "r²SCAN+U", "program": "dft", "energy_above_hull_meV_per_atom": 0, "magnetic_order": "ferromagnetic", "kind_of_order_is_decided_in_this_method": false}, "notes_on_the_results": {"notes": ["Relaxing moves O atoms by up to 1.3 Å, so the values are of a face that has rearranged, and may no longer end as it was cut.", "A calculation of the band edges in HSE06 failed.", "In the slab's middle, the orbitals that have a U started from the crystal's own filling. Near its faces they went on from a thinner slab's, which had started from that too. The free atoms were slightly shaken. Some or all of the outer V ions ended in another filling than the crystal's. The outer ions' other fillings weren't searched, and one may lie lower.", "Another cut of this face, which the learned potential puts about as low or lower, wasn't calculated to the end or failed a check.", "The remaining notes are on the crystal's structure and ground state.", "The magnetic order is undecided, since the lowest states are too close to rank with confidence."]}, "run_times": {"this_property": ["The learned potential PET-OMat, first guess at the structure, which DFT may not use (30 atoms): 11 s on 4 vCPUs (AMD EPYC).", "The learned potential PET-OMat, screening and relaxations of candidate slabs, 4 runs: from 2.0 min (at most 96 atoms, 1 face) to 13 min (at most 96 atoms, 13 faces) on 16 vCPUs (AMD EPYC), summing to 26 min.", "r²SCAN+U relaxation in a fixed cell, 12 runs (spin-polarised): from 4.1 min (30 atoms, 40 k-points, 8 steps) to 61 min (90 atoms, 8 k-points, cell with vacuum, 10 steps) on 16 vCPUs (AMD EPYC), summing to 4.0 h.", "r²SCAN+U single point, 14 runs (spin-polarised): from 27 s (30 atoms, 36 k-points) to 16 min (90 atoms, 15 k-points, cell with vacuum) on 16 vCPUs (AMD EPYC), summing to 53 min.", "r²SCAN+U single point (90 atoms, 20 k-points, spin-polarised, cell with vacuum): 8.1 min on 32 vCPUs (AMD EPYC).", "r²SCAN+U single point with band energies, 3 runs (90 atoms, spin-polarised, cell with vacuum): from 10 min (12 k-points, bands at 20 k-points) to 20 min (20 k-points, bands at 20 k-points) on 32 vCPUs (AMD EPYC), summing to 45 min.", "r²SCAN+U single point with band energies (30 atoms, 24 k-points, bands at 1 k-point, spin-polarised): 44 s on 16 vCPUs (Intel Xeon).", "HSE06 single point with band energies (30 atoms, 24 k-points, bands at 2 k-points, spin-polarised): 9.2 min on 16 vCPUs (AMD EPYC).", "HSE06 single point (60 atoms, 4 k-points, spin-polarised, cell with vacuum): 39 min on 16 vCPUs (AMD EPYC).", "HSE06 single point, unfinished, 2 runs (60 atoms, 6 k-points, spin-polarised, cell with vacuum): 10 h each on 16 vCPUs (AMD EPYC).", "Together these used 446 vCPU-hours.", "These runs were for 4 cuts of its faces together."]}}